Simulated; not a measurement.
{"formula": "CsRb2SiF7", "space_group": "P4/mbm", "property": "Bader charges", "method": {"name": "r²SCAN, with Bader's analysis of the density", "program": "our DFT code", "known_error": "In our tests on over 100 crystals, our DFT code's and VASP's mean charges of an element differed by 0.01 e in the median, and by about 0.3 e at most, in perchlorates, where our DFT code's match a calculation with all the electrons."}, "notes": ["A Bader charge is not an oxidation state: in a salt it's usually smaller, and in an alloy it also counts how the atoms share the space.", "Our own script averages the atoms' charges, and gives any maximum of the density on a bond between two like atoms of a non-metal or metalloid to those atoms.", "The remaining notes are on the crystal's structure and ground state.", "The gap of a halide in r²SCAN is typically 25 to 35% too narrow, by our tests."], "values": {"mean_charges_e": {"Cs": 0.93, "Rb": 0.92, "Si": 3.41, "F": -0.88}, "mean_basin_volumes_Å3": {"Cs": 33.5, "Rb": 24.8, "Si": 2.3, "F": 14.8}}, "structure": {"cell": {"a": 8.031, "c": 5.859}, "sites": [["Cs", "2a", 0, 0, 0], ["Rb", "4h", 0.1935, 0.6935, 0.5], ["Si", "2d", 0, 0.5, 0], ["F", "2b", 0, 0, 0.5], ["F", "4g", 0.1488, 0.6488, 0], ["F", "8k", 0.3948, 0.8948, 0.2068]], "relaxed_in": "r²SCAN", "starting_structure": "a measured one from the Crystallography Open Database"}, "ground_state": {"method": "r²SCAN", "program": "our DFT code", "energy_above_hull_meV_per_atom": 0, "magnetic_order": "none"}, "run_times": {"this_property": ["Our DFT code, r²SCAN single point with Bader charges (22 atoms, 175 k-points): 36 s on 4 vCPUs (AMD EPYC)."]}}